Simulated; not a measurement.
{"material": "amorphous SiO₂/largely crystalline HfO₂ with an oxide layer of 75% La and 25% Ga", "family": "dipole layers between amorphous silica and largely crystalline hafnia", "design": {"dopant": "La", "codopant": "Ga", "share": 25}, "added_cations_1e14_per_cm2": {"Ga": 1.81, "La": 5.44}, "method": "Learned potentials made this structure. NEP89 quenched the two films, and PET-MAD relaxed them, and then, with every mass set to 25 u, melted the middle of the stack at 5000 K, held it at 3200 K for 4.5 ps, cooled it to 1400 K in 9 ps and then to 100 K, and relaxed it. r²SCAN at 500 eV (PAW, Γ point, dipole correction) then relaxed it for up to 12 steps, towards 0.12 eV/Å. Atoms tagged 0 stayed where the potentials put them, and those tagged 2 moved as one body. The undoped stacks' and crystalline oxides' values were calculated beforehand in the DFT code, with the same PAW files. A threshold shift is the vacuum step of a blank, which is the same stack with a layer of HfO₂, less this stack's.", "check_against_measurements": "This method missed its check: for six elements, differences between mean shifts were 0.32 V off, where 0.25 was allowed and predicting no change gives 0.44. That supports a large change's direction, and not its size. The other quantities are unchecked. No measured shift was compared for Ga.", "limits": "There is no silicon channel, gate metal or fixed charge, and the layer was put at the interface by hand. The potentials have no explicit long-range electrostatics. PET-MAD's energies favour large dipoles more than r²SCAN's do, so it probably exaggerates differences between layers. The slab's free faces can set its gap. The melt's height is fixed by an assumed volume for each oxide, which the added thickness mostly repeats.", "note": "This is one small glass. Its step scatters from glass to glass by 0.6 to 1.2 V, depending on the layer, so only the mean of many is a prediction. A state's shares are as the DFT code divides it among the atoms, and another division would give other shares.", "zero_of_the_shifts": "The blank only adds HfO₂ to HfO₂, which should shift nothing, yet its vacuum step lies 0.26 ± 0.05 V from that of the stack with no layer, for an unknown cause. So the zero of these shifts is unsure by about that much, and those from the blank were mostly more negative than the measured ones.", "threshold_shift_of_all_cells_V": {"mean": -0.557, "standard_error": 0.062, "cells": 128, "mean_from_the_stack_with_no_layer": -0.292}, "r2SCAN": {"vacuum_step_hafnia_less_silica_eV": -1.88, "slab_gap_eV": 4.127, "highest_filled_state_shares": {"O": 0.92, "Si": 0.01, "Hf": 0.01, "La": 0.05, "Ga": 0.01}, "lowest_empty_state_shares": {"O": 0.4, "Si": 0.0, "Hf": 0.58, "La": 0.01, "Ga": 0.0}, "threshold_shift_V": 0.914, "largest_force_left_eV_per_angstrom": 0.609, "dopants": {"Ga": {"effective_coordination_number": 4.78, "oxygen_bond_angstrom": 1.914, "share_of_its_oxygens_on_Si": 0.38, "share_of_its_oxygens_on_Hf": 0.5}, "La": {"effective_coordination_number": 5.57, "oxygen_bond_angstrom": 2.445, "share_of_its_oxygens_on_Si": 0.54, "share_of_its_oxygens_on_Hf": 0.46}}, "Si_O_Si_bridges": 41, "oxygens_on_one_Si": 14, "O_O_bonds": 0}, "HSE06_on_that_structure": {"vacuum_step_hafnia_less_silica_eV": -2.016, "slab_gap_eV": 5.158}, "structure_from_the_learned_potentials": {"cell_angstrom": [10.5, 10.5, 29.0], "elements": "O Si Si Si O O O Si O O O O O O O Si O O Si Si O O Si O O Si O O Si O Si O Si O Si O O O Si O O O O O Si Si O O O Si O O O O Si O O Si O O O O O Si O Si O Si Si Si O O O O Hf O O O Hf Hf O Hf O Hf Hf O O Hf O O O O Hf O O O O Hf Hf O O O Hf O O Hf O O O O Hf O Hf Hf O O Hf Hf Hf O O O O O O O O O Hf O O Hf Hf Hf Hf O O O O Hf O O O O O La La Ga O O La O La O O O La O Ga O O O La O", "tags": "00010101100101010011101101110001011110000001000010010101011110101100010112121211111222221212111212222222112122211212121121221211112122121122211111111111111111111111", "positions_angstrom": [[7.743, 0.365, 5.522], [9.655, 6.299, 8.141], [7.18, 1.645, 6.397], [8.355, 5.73, 10.644], [1.966, 5.513, 5.724], [2.424, 3.394, 9.618], [10.245, 7.582, 7.356], [2.37, 9.685, 10.341], [2.524, 0.811, 10.551], [6.762, 8.245, 5.328], [7.498, 1.3, 7.975], [8.372, 6.177, 12.181], [8.402, 5.485, 7.49], [3.695, 9.01, 11.048], [0.429, 5.288, 8.062], [0.491, 5.83, 13.426], [3.124, 0.401, 6.748], [3.268, 7.054, 7.486], [4.002, 6.673, 16.484], [5.233, 3.538, 12.819], [6.782, 5.666, 10.252], [9.973, 4.476, 5.77], [5.329, 5.883, 10.913], [5.253, 7.042, 12.064], [5.882, 6.712, 7.315], [3.017, 4.557, 14.829], [1.956, 5.406, 13.992], [7.256, 10.198, 10.069], [1.796, 0.036, 7.618], [5.55, 1.588, 6.198], [4.544, 6.226, 8.073], [1.006, 9.291, 11.171], [3.195, 3.532, 8.165], [9.174, 6.705, 9.629], [9.918, 3.466, 11.53], [9.072, 9.008, 12.584], [7.242, 4.24, 16.356], [1.057, 1.199, 8.513], [6.973, 10.341, 8.524], [4.412, 6.795, 5.188], [4.245, 4.676, 7.691], [9.366, 8.758, 5.336], [4.045, 2.17, 8.274], [4.813, 4.498, 11.581], [7.913, 9.271, 5.917], [8.308, 4.665, 6.093], [7.144, 5.593, 5.289], [2.264, 9.379, 8.664], [5.628, 2.019, 12.573], [2.872, 6.86, 5.909], [5.365, 10.351, 8.166], [4.436, 6.372, 9.672], [7.734, 9.245, 7.565], [3.747, 8.61, 13.721], [6.051, 6.814, 5.703], [0.383, 2.391, 10.823], [7.751, 3.126, 6.067], [0.216, 8.753, 12.519], [0.689, 9.418, 13.939], [1.754, 0.184, 16.398], [4.2, 5.57, 15.334], [1.903, 3.441, 7.153], [9.028, 4.262, 10.443], [0.908, 4.65, 6.63], [3.946, 3.512, 13.928], [4.58, 8.57, 12.365], [0.64, 10.018, 6.647], [0.274, 8.526, 6.156], [4.538, 0.976, 7.316], [1.616, 1.978, 9.859], [1.712, 7.989, 5.518], [0.613, 7.155, 12.507], [1.123, 5.772, 18.216], [2.225, 5.74, 21.991], [9.931, 2.208, 19.648], [10.198, 2.245, 21.784], [8.859, 7.634, 19.15], [2.226, 9.241, 21.994], [4.726, 2.212, 19.68], [4.852, 5.776, 19.746], [5.814, 0.442, 16.477], [10.106, 5.666, 19.586], [8.888, 10.237, 16.829], [3.692, 9.239, 23.391], [6.356, 0.496, 22.289], [7.472, 2.247, 21.992], [4.944, 5.745, 21.807], [6.356, 7.494, 22.289], [8.666, 2.29, 17.936], [4.987, 0.493, 23.764], [3.467, 9.303, 18.17], [7.802, 3.996, 23.808], [9.952, 9.24, 19.728], [6.1, 3.994, 20.165], [0.869, 3.962, 20.028], [7.469, 9.246, 21.994], [0.131, 4.53, 12.513], [3.692, 2.239, 23.391], [8.949, 2.244, 23.372], [10.241, 7.495, 23.738], [7.8, 0.497, 23.807], [10.197, 5.744, 21.784], [3.691, 5.739, 23.389], [4.944, 9.245, 21.808], [0.784, 7.437, 20.17], [2.158, 0.49, 18.423], [2.544, 7.489, 23.807], [8.802, 0.37, 19.6], [2.544, 3.99, 23.807], [4.987, 7.491, 23.764], [1.112, 0.49, 22.272], [6.128, 2.398, 18.144], [2.21, 7.528, 18.588], [1.112, 3.989, 22.269], [3.594, 0.496, 19.972], [2.543, 0.489, 23.812], [7.442, 3.986, 18.444], [8.949, 5.743, 23.371], [2.19, 3.902, 18.238], [3.38, 2.132, 18.056], [10.242, 3.991, 23.74], [5.274, 7.652, 16.528], [10.239, 0.494, 23.74], [4.987, 3.993, 23.765], [6.079, 7.489, 20.172], [4.945, 2.246, 21.808], [6.105, 0.555, 20.035], [9.002, 5.378, 17.853], [4.885, 9.285, 19.718], [3.596, 4.056, 19.692], [2.226, 2.238, 21.993], [7.236, 7.407, 17.872], [1.111, 7.49, 22.269], [8.948, 9.244, 23.372], [7.303, 0.523, 17.968], [7.471, 5.745, 21.992], [6.299, 5.722, 18.31], [8.097, 7.198, 16.058], [7.802, 7.494, 23.806], [6.356, 3.995, 22.29], [10.197, 9.244, 21.784], [0.802, 2.266, 18.094], [0.83, 0.513, 20.08], [8.853, 3.973, 19.939], [2.383, 3.866, 16.143], [7.442, 0.537, 12.09], [5.739, 2.618, 15.738], [8.132, 3.31, 13.961], [6.518, 4.218, 13.635], [7.751, 1.73, 14.816], [7.485, 7.534, 13.603], [8.891, 2.577, 12.431], [10.011, 1.697, 16.014], [10.03, 6.358, 14.674], [9.528, 3.851, 15.064], [6.016, 9.299, 12.738], [0.133, 8.61, 15.924], [3.674, 5.916, 17.922], [8.842, 5.35, 15.981], [6.504, 9.192, 18.35], [0.83, 9.087, 18.251], [3.587, 7.48, 19.993], [3.92, 9.684, 15.716], [2.59, 7.563, 16.39]]}, "structure_after_r2SCAN": {"cell_angstrom": [10.5, 10.5, 29.0], "elements": "O Si Si Si O O O Si O O O O O O O Si O O Si Si O O Si O O Si O O Si O Si O Si O Si O O O Si O O O O O Si Si O O O Si O O O O Si O O Si O O O O O Si O Si O Si Si Si O O O O Hf O O O Hf Hf O Hf O Hf Hf O O Hf O O O O Hf O O O O Hf Hf O O O Hf O O Hf O O O O Hf O Hf Hf O O Hf Hf Hf O O O O O O O O O Hf O O Hf Hf Hf Hf O O O O Hf O O O O O La La Ga O O La O La O O O La O Ga O O O La O", "tags": "00010101100101010011101101110001011110000001000010010101011110101100010112121211111222221212111212222222112122211212121121221211112122121122211111111111111111111111", "positions_angstrom": [[7.743, 0.365, 5.522], [9.655, 6.299, 8.141], [7.18, 1.645, 6.397], [8.396, 5.666, 10.654], [1.966, 5.513, 5.724], [2.433, 3.396, 9.619], [10.245, 7.582, 7.356], [2.432, 9.692, 10.286], [2.565, 0.811, 10.541], [6.762, 8.245, 5.328], [7.498, 1.3, 7.975], [8.363, 6.072, 12.21], [8.402, 5.485, 7.49], [3.791, 9.001, 10.887], [0.429, 5.288, 8.062], [0.886, 5.766, 13.212], [3.124, 0.401, 6.748], [3.268, 7.054, 7.486], [4.501, 6.439, 15.902], [5.418, 3.211, 12.51], [6.865, 5.704, 10.144], [9.973, 4.476, 5.77], [5.435, 5.845, 10.845], [5.359, 7.027, 11.974], [5.882, 6.712, 7.315], [3.298, 4.306, 14.348], [2.413, 5.223, 13.366], [7.289, 10.088, 10.048], [1.796, 0.036, 7.618], [5.55, 1.588, 6.198], [4.544, 6.226, 8.073], [1.038, 9.245, 11.018], [3.195, 3.532, 8.165], [9.26, 6.64, 9.671], [9.942, 3.423, 11.537], [9.116, 8.919, 12.452], [7.811, 4.132, 15.853], [1.057, 1.199, 8.513], [6.973, 10.341, 8.524], [4.412, 6.795, 5.188], [4.245, 4.676, 7.691], [9.366, 8.758, 5.336], [4.045, 2.17, 8.274], [5.039, 4.438, 11.516], [7.913, 9.271, 5.917], [8.308, 4.665, 6.093], [7.144, 5.593, 5.289], [2.264, 9.379, 8.664], [5.705, 1.781, 11.9], [2.872, 6.86, 5.909], [5.365, 10.351, 8.166], [4.448, 6.328, 9.674], [7.734, 9.245, 7.565], [3.458, 8.38, 13.414], [6.051, 6.814, 5.703], [0.424, 2.355, 10.839], [7.751, 3.126, 6.067], [0.251, 8.847, 12.372], [0.71, 9.765, 13.65], [2.429, 0.076, 15.935], [4.56, 5.232, 14.834], [1.903, 3.441, 7.153], [8.985, 4.16, 10.469], [0.908, 4.65, 6.63], [4.09, 3.086, 13.561], [4.542, 8.479, 12.24], [0.64, 10.018, 6.647], [0.274, 8.526, 6.156], [4.538, 0.976, 7.316], [1.644, 1.97, 9.85], [1.712, 7.989, 5.518], [0.751, 7.281, 12.654], [1.757, 5.583, 17.795], [2.882, 5.554, 21.51], [10.528, 1.98, 19.138], [10.856, 2.058, 21.303], [9.568, 7.439, 18.846], [2.883, 9.054, 21.512], [5.404, 2.021, 19.218], [5.484, 5.587, 19.245], [6.122, 0.29, 16.073], [10.762, 5.496, 19.164], [9.663, 10.064, 16.199], [4.349, 9.053, 22.91], [7.013, 0.31, 21.808], [8.129, 2.061, 21.511], [5.601, 5.559, 21.326], [7.013, 7.308, 21.808], [9.33, 2.162, 17.427], [5.644, 0.307, 23.283], [4.125, 9.088, 17.71], [8.459, 3.81, 23.327], [10.618, 9.116, 19.258], [6.761, 3.804, 19.695], [1.515, 3.77, 19.57], [8.126, 9.06, 21.513], [0.199, 4.623, 12.319], [4.349, 2.052, 22.91], [9.606, 2.058, 22.891], [10.898, 7.308, 23.258], [8.458, 0.311, 23.326], [10.854, 5.557, 21.303], [4.348, 5.553, 22.908], [5.601, 9.058, 21.327], [1.481, 7.268, 19.709], [2.816, 0.302, 17.959], [3.201, 7.302, 23.326], [9.447, 0.174, 18.959], [3.201, 3.803, 23.326], [5.644, 7.304, 23.283], [1.769, 0.303, 21.791], [6.781, 2.215, 17.69], [2.872, 7.354, 18.141], [1.769, 3.803, 21.788], [4.233, 0.338, 19.453], [3.2, 0.303, 23.331], [8.093, 3.783, 18.011], [9.606, 5.557, 22.89], [2.754, 3.716, 17.831], [4.055, 2.015, 17.536], [10.899, 3.805, 23.259], [5.764, 7.398, 15.67], [10.896, 0.308, 23.258], [5.644, 3.807, 23.284], [6.793, 7.341, 19.633], [5.602, 2.06, 21.327], [6.718, 0.357, 19.662], [9.547, 5.284, 17.508], [5.623, 9.152, 19.189], [4.248, 3.886, 19.209], [2.884, 2.052, 21.512], [7.974, 7.219, 17.628], [1.768, 7.304, 21.788], [9.605, 9.058, 22.891], [8.016, 0.413, 16.99], [8.128, 5.558, 21.511], [6.925, 5.532, 17.834], [8.687, 7.064, 15.726], [8.459, 7.308, 23.325], [7.013, 3.809, 21.809], [10.854, 9.058, 21.303], [1.472, 2.03, 17.673], [1.48, 0.31, 19.623], [9.503, 3.762, 19.493], [2.67, 3.672, 15.695], [7.553, 0.448, 12.008], [5.787, 2.531, 15.584], [8.399, 3.08, 14.196], [6.633, 3.591, 13.538], [8.038, 1.445, 14.98], [7.48, 7.469, 13.633], [9.035, 2.485, 12.506], [10.93, 1.471, 15.388], [10.864, 6.042, 14.724], [10.095, 3.571, 14.842], [5.841, 9.295, 12.925], [0.801, 8.382, 15.414], [4.334, 5.744, 17.398], [9.483, 5.171, 15.649], [7.219, 9.072, 17.73], [1.49, 8.928, 17.77], [4.284, 7.276, 19.512], [4.476, 9.467, 15.205], [3.106, 7.33, 15.966]]}, "run_times": ["melt and quench of 2 cells with the learned potential PET-MAD, 64 runs (164 atoms): 2,234 to 7,259 s each on 4 vCPUs (AMD EPYC, Intel Xeon).", "r²SCAN relaxation, 128 runs (164 atoms): 120 to 1,363 s each on 16 vCPUs (AMD EPYC, Intel Xeon).", "HSE06 single point, 4 runs (164 atoms): 431 to 812 s each on 16 vCPUs (AMD EPYC, Intel Xeon)."]}